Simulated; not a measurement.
{"material": "amorphous SiO₂/largely crystalline HfO₂ with an oxide layer of B", "family": "dipole layers between amorphous silica and largely crystalline hafnia", "design": {"dopant": "B", "codopant": null, "share": 50}, "added_cations_1e14_per_cm2": {"B": 7.26}, "method": "Learned potentials made this structure. NEP89 quenched the two films, and PET-MAD relaxed them, and then, with every mass set to 25 u, melted the middle of the stack at 5000 K, held it at 3200 K for 4.5 ps, cooled it to 1400 K in 9 ps and then to 100 K, and relaxed it. r²SCAN at 500 eV (PAW, Γ point, dipole correction) then relaxed it for up to 12 steps, towards 0.12 eV/Å. Atoms tagged 0 stayed where the potentials put them, and those tagged 2 moved as one body. A threshold shift is the vacuum step of a blank, which is the same stack with a layer of HfO₂, less this stack's.", "check_against_measurements": "This method missed its check: for six elements, differences between mean shifts were 0.32 V off, where 0.25 was allowed and predicting no change gives 0.44. That supports a large change's direction, and not its size. The other quantities are unchecked. No measured shift was compared for B.", "limits": "There is no silicon channel, gate metal or fixed charge, and the layer was put at the interface by hand. The potentials have no explicit long-range electrostatics. PET-MAD's energies favour large dipoles more than r²SCAN's do, so it probably exaggerates differences between layers. The slab's free faces can set its gap.", "note": "This is one small glass. Its step scatters by about 0.8 V from glass to glass, so only the mean of many is a prediction. A state's shares are as the DFT code divides it among the atoms, and another division would give other shares.", "caution": "Some of these results are doubtful; see the notes after them.", "zero_of_the_shifts": "The blank only adds HfO₂ to HfO₂, which should shift nothing, yet its vacuum step lies 0.26 ± 0.05 V from that of the stack with no layer, for an unknown cause. So the zero of these shifts is unsure by about that much, and those from the blank were mostly more negative than the measured ones. This layer's mean shift is negative from the blank and positive from the stack with no layer, so the calculation doesn't show which way it moves a threshold.", "threshold_shift_of_all_cells_V": {"mean": -0.07, "standard_error": 0.08, "cells": 127, "mean_from_the_stack_with_no_layer": 0.189}, "r2SCAN": {"vacuum_step_hafnia_less_silica_eV": -0.753, "slab_gap_eV": 3.91, "highest_filled_state_shares": {"Si": 0.0, "O": 0.94, "Hf": 0.05, "B": 0.0}, "lowest_empty_state_shares": {"Si": 0.0, "O": 0.39, "Hf": 0.61, "B": 0.0}, "threshold_shift_V": -0.651, "largest_force_left_eV_per_angstrom": 0.505, "dopants": {"B": {"effective_coordination_number": 3.08, "oxygen_bond_angstrom": 1.388, "share_of_its_oxygens_on_Si": 0.16, "share_of_its_oxygens_on_Hf": 0.84}}, "Si_O_Si_bridges": 45, "oxygens_on_one_Si": 6, "O_O_bonds": 0}, "structure_from_the_learned_potentials": {"cell_angstrom": [10.5, 10.5, 28.0], "elements": "Si O Si O O Si Si O Si O O O O Si O Si O O O O Si O Si O O Si Si Si O O O O Si O O Si O O O Si O O O Si O Si O O O O O O O Si Si O O O O O O O Si Si Si O Si O O Si O O O Hf O O O Hf Hf O Hf O O O O O O O O O O Hf O O O Hf O O O Hf O O O O O Hf O O O Hf O Hf O Hf Hf O Hf O O O O O Hf Hf O Hf Hf O O O Hf O Hf Hf O O Hf O O O Hf O Hf Hf O B B B B O O B O B O B O O O O O O B O", "tags": "00001100011011111111101000011110101011010100110101001100111000000000110012211121221212212221111111212211222122122122121112221111221221122122211111111111111111111111", "positions_angstrom": [[4.75, 7.036, 8.368], [2.42, 5.132, 5.622], [0.911, 1.338, 5.887], [9.968, 1.146, 5.118], [8.064, 1.602, 11.725], [7.137, 5.499, 9.022], [4.015, 5.354, 6.0], [6.361, 6.863, 8.578], [9.177, 10.267, 5.551], [10.129, 7.959, 9.506], [5.208, 1.228, 11.536], [8.077, 5.046, 7.72], [1.707, 3.625, 12.576], [3.911, 0.949, 10.59], [5.798, 4.704, 9.615], [10.316, 7.552, 11.064], [3.117, 4.606, 9.896], [8.937, 7.4, 11.86], [4.461, 0.768, 9.064], [2.133, 8.474, 9.526], [1.716, 4.689, 9.116], [4.184, 5.686, 7.608], [2.463, 8.73, 11.126], [8.884, 2.545, 7.833], [4.571, 6.675, 5.212], [6.017, 2.934, 5.975], [1.333, 4.062, 6.216], [6.607, 1.981, 11.167], [0.812, 8.855, 11.695], [6.926, 5.86, 12.663], [3.209, 10.119, 11.144], [9.097, 10.41, 7.191], [1.406, 2.792, 11.237], [2.568, 8.235, 5.231], [2.753, 2.061, 10.706], [8.727, 3.839, 6.859], [9.387, 10.046, 11.967], [6.841, 1.573, 9.583], [7.56, 3.459, 5.77], [8.339, 5.853, 11.894], [10.188, 4.301, 6.222], [6.451, 3.42, 11.864], [1.618, 2.688, 5.381], [0.97, 7.788, 8.584], [1.276, 6.18, 8.656], [9.42, 0.963, 11.186], [4.386, 8.223, 7.308], [0.266, 1.714, 11.64], [6.209, 0.022, 7.226], [9.592, 0.717, 9.601], [0.701, 8.116, 7.049], [10.209, 9.089, 5.03], [0.769, 3.768, 10.079], [4.458, 5.319, 10.37], [6.171, 10.5, 5.596], [0.667, 1.459, 7.486], [8.153, 5.546, 10.284], [4.549, 5.162, 11.965], [4.248, 6.904, 9.902], [5.818, 1.536, 5.135], [7.659, 10.104, 5.021], [1.819, 3.884, 7.737], [4.148, 8.184, 5.685], [5.887, 1.155, 8.336], [1.2, 8.951, 5.745], [4.926, 4.071, 5.582], [9.696, 1.158, 8.077], [5.078, 9.391, 5.095], [9.395, 4.927, 12.653], [5.866, 4.635, 12.758], [1.77, 10.483, 5.756], [5.759, 2.565, 7.545], [4.364, 7.806, 19.222], [4.349, 2.452, 22.555], [0.349, 9.455, 20.967], [6.564, 4.31, 19.246], [10.073, 9.198, 16.954], [5.487, 9.672, 18.726], [7.015, 7.701, 21.452], [3.651, 2.996, 18.496], [4.352, 5.95, 22.554], [3.206, 0.702, 22.977], [9.607, 7.789, 19.093], [5.648, 7.7, 22.924], [3.622, 5.377, 18.543], [0.351, 5.954, 20.966], [5.6, 9.454, 20.968], [10.18, 2.41, 15.736], [0.396, 4.201, 22.921], [8.125, 2.451, 21.163], [8.128, 5.952, 21.161], [10.378, 2.25, 18.974], [9.188, 6.136, 17.182], [3.109, 7.857, 12.292], [9.328, 0.522, 18.897], [5.581, 6.029, 18.869], [1.373, 0.726, 19.285], [4.967, 6.551, 16.876], [8.456, 4.202, 22.974], [9.262, 4.129, 16.376], [5.597, 2.453, 20.968], [3.208, 7.702, 22.976], [3.867, 0.107, 19.251], [1.61, 7.599, 19.274], [0.346, 2.45, 20.964], [9.601, 2.45, 22.551], [3.205, 4.202, 22.979], [1.702, 4.256, 19.299], [5.647, 4.201, 22.924], [9.604, 9.451, 22.555], [4.97, 1.044, 17.294], [9.6, 5.95, 22.552], [0.399, 0.703, 22.924], [3.161, 7.502, 17.73], [1.764, 4.202, 21.451], [2.878, 9.453, 21.164], [0.456, 9.364, 18.796], [5.6, 5.951, 20.967], [2.14, 9.306, 17.419], [6.892, 7.627, 18.998], [9.734, 4.091, 18.44], [8.458, 0.704, 22.979], [4.351, 9.452, 22.553], [7.014, 0.702, 21.453], [1.242, 2.43, 17.463], [8.344, 8.085, 17.424], [0.109, 6.041, 18.758], [4.806, 8.816, 16.896], [2.875, 2.453, 21.166], [2.878, 5.951, 21.164], [3.024, 1.098, 17.806], [5.648, 0.703, 22.926], [1.764, 0.701, 21.449], [0.829, 5.234, 13.16], [0.309, 7.426, 15.119], [8.126, 9.452, 21.17], [1.766, 7.702, 21.45], [2.749, 8.465, 14.62], [8.457, 7.699, 22.978], [0.398, 7.703, 22.922], [7.013, 4.202, 21.45], [1.341, 6.359, 17.043], [1.136, 9.29, 15.495], [5.974, 2.563, 18.206], [7.65, 4.22, 15.346], [0.612, 6.334, 15.823], [2.986, 4.181, 18.747], [7.96, 0.664, 18.319], [0.816, 1.899, 16.236], [6.874, 7.758, 16.099], [7.509, 9.956, 17.662], [0.027, 9.707, 12.596], [5.523, 4.229, 14.279], [6.288, 4.052, 15.419], [5.744, 3.687, 16.601], [5.597, 7.738, 16.508], [1.639, 0.849, 15.89], [7.913, 2.014, 17.696], [6.81, 0.787, 19.356], [2.405, 6.245, 13.859], [0.825, 6.374, 11.447], [0.402, 9.999, 13.802], [2.773, 7.517, 13.621], [0.263, 5.072, 15.286]]}, "structure_after_r2SCAN": {"cell_angstrom": [10.5, 10.5, 28.0], "elements": "Si O Si O O Si Si O Si O O O O Si O Si O O O O Si O Si O O Si Si Si O O O O Si O O Si O O O Si O O O Si O Si O O O O O O O Si Si O O O O O O O Si Si Si O Si O O Si O O O Hf O O O Hf Hf O Hf O O O O O O O O O O Hf O O O Hf O O O Hf O O O O O Hf O O O Hf O Hf O Hf Hf O Hf O O O O O Hf Hf O Hf Hf O O O Hf O Hf Hf O O Hf O O O Hf O Hf Hf O B B B B O O B O B O B O O O O O O B O", "tags": "00001100011011111111101000011110101011010100110101001100111000000000110012211121221212212221111111212211222122122122121112221111221221122122211111111111111111111111", "positions_angstrom": [[4.75, 7.036, 8.368], [2.42, 5.132, 5.622], [0.911, 1.338, 5.887], [9.968, 1.146, 5.118], [7.824, 1.203, 11.749], [7.16, 5.512, 9.013], [4.015, 5.354, 6.0], [6.361, 6.863, 8.578], [9.177, 10.267, 5.551], [10.151, 8.014, 9.498], [5.004, 1.515, 11.431], [8.077, 5.046, 7.72], [1.764, 3.568, 12.465], [3.796, 0.975, 10.479], [5.842, 4.675, 9.588], [10.401, 7.613, 11.05], [3.138, 4.548, 9.881], [9.029, 7.443, 11.843], [4.413, 0.824, 8.981], [2.213, 8.439, 9.445], [1.728, 4.703, 9.104], [4.184, 5.686, 7.608], [2.624, 8.654, 11.039], [8.884, 2.545, 7.833], [4.571, 6.675, 5.212], [6.017, 2.934, 5.975], [1.333, 4.062, 6.216], [6.537, 1.964, 11.163], [0.975, 8.882, 11.554], [7.006, 5.885, 12.585], [3.428, 10.015, 11.036], [9.097, 10.41, 7.191], [1.25, 2.776, 11.169], [2.568, 8.235, 5.231], [2.426, 1.826, 10.56], [8.727, 3.839, 6.859], [9.631, 10.09, 12.069], [6.816, 1.576, 9.584], [7.56, 3.459, 5.77], [8.43, 5.897, 11.843], [10.188, 4.301, 6.222], [6.656, 3.396, 11.877], [1.618, 2.688, 5.381], [0.97, 7.788, 8.584], [1.278, 6.182, 8.633], [9.302, 0.923, 11.216], [4.386, 8.223, 7.308], [-0.067, 1.972, 11.636], [6.209, 0.022, 7.226], [9.552, 0.699, 9.614], [0.701, 8.116, 7.049], [10.209, 9.089, 5.03], [0.722, 3.84, 10.043], [4.494, 5.257, 10.34], [6.171, 10.5, 5.596], [0.667, 1.459, 7.486], [8.2, 5.613, 10.24], [4.642, 5.054, 11.92], [4.258, 6.858, 9.908], [5.818, 1.536, 5.135], [7.659, 10.104, 5.021], [1.819, 3.884, 7.737], [4.148, 8.184, 5.685], [5.887, 1.155, 8.336], [1.2, 8.951, 5.745], [4.926, 4.071, 5.582], [9.696, 1.158, 8.077], [5.078, 9.391, 5.095], [9.525, 4.979, 12.546], [5.995, 4.628, 12.712], [1.77, 10.483, 5.756], [5.759, 2.565, 7.545], [4.794, 8.012, 18.682], [4.799, 2.692, 22.11], [0.799, 9.696, 20.522], [7.051, 4.573, 18.914], [10.504, 9.438, 16.536], [5.937, 9.852, 18.284], [7.465, 7.942, 21.007], [4.078, 3.257, 18.169], [4.802, 6.19, 22.109], [3.656, 0.942, 22.532], [10.012, 8.079, 18.672], [6.098, 7.94, 22.48], [4.024, 5.636, 18.016], [0.801, 6.194, 20.521], [6.05, 9.694, 20.523], [10.526, 2.629, 15.478], [0.846, 4.442, 22.476], [8.575, 2.692, 20.718], [8.578, 6.192, 20.716], [10.859, 2.488, 18.551], [9.449, 6.325, 16.886], [3.244, 7.88, 12.29], [9.765, 0.796, 18.438], [6.012, 6.222, 18.334], [1.833, 0.969, 18.851], [5.395, 6.847, 16.341], [8.906, 4.442, 22.529], [9.445, 4.261, 16.173], [6.047, 2.693, 20.523], [3.658, 7.943, 22.531], [4.367, 0.374, 18.779], [2.028, 7.838, 18.832], [0.796, 2.691, 20.519], [10.051, 2.691, 22.106], [3.655, 4.443, 22.534], [2.136, 4.53, 18.868], [6.097, 4.441, 22.479], [10.054, 9.691, 22.11], [5.391, 1.458, 16.814], [10.05, 6.191, 22.107], [0.849, 0.943, 22.479], [3.576, 7.718, 17.16], [2.214, 4.442, 21.006], [3.328, 9.693, 20.719], [0.903, 9.6, 18.394], [6.05, 6.192, 20.522], [2.58, 9.568, 17.022], [7.301, 7.858, 18.517], [10.154, 4.326, 18.158], [8.908, 0.944, 22.534], [4.801, 9.692, 22.108], [7.464, 0.942, 21.008], [1.733, 2.74, 17.047], [8.744, 8.327, 16.986], [0.475, 6.301, 18.38], [5.271, 9.126, 16.422], [3.325, 2.693, 20.721], [3.328, 6.191, 20.72], [3.477, 1.367, 17.345], [6.098, 0.944, 22.481], [2.214, 0.941, 21.004], [0.967, 5.239, 13.017], [0.547, 7.646, 14.697], [8.576, 9.692, 20.726], [2.216, 7.942, 21.005], [3.145, 8.252, 14.698], [8.907, 7.939, 22.533], [0.848, 7.943, 22.478], [7.463, 4.442, 21.005], [1.622, 6.658, 16.631], [1.535, 9.472, 15.196], [6.331, 2.786, 18.047], [7.875, 4.446, 15.066], [0.831, 6.569, 15.464], [3.401, 4.451, 18.304], [8.394, 0.952, 17.868], [1.218, 2.15, 15.885], [7.318, 8.053, 15.609], [7.948, 10.231, 17.219], [0.398, 9.841, 12.444], [5.644, 4.308, 14.254], [6.539, 4.328, 15.312], [6.139, 4.203, 16.596], [6.035, 8.039, 16.007], [2.009, 1.07, 15.548], [8.315, 2.343, 17.298], [7.259, 1.027, 18.924], [2.63, 6.13, 13.736], [0.949, 6.447, 11.363], [1.124, 10.299, 13.433], [3.024, 7.402, 13.594], [0.409, 5.284, 15.049]]}, "notes_on_the_results": {"known_limit": "The melt's height was fixed by an assumed volume for each oxide, mostly near its crystal's, so the added thickness largely repeats that input, and says little about which volumes suit a glass. Also, the blank's own HfO₂ opens about two Si–O–Si bridges a cell, and leaves about four more oxygens on one Si, so a gain in bridges against the blank needn't mean that a layer makes any. "}, "run_times": ["melt and quench of 2 cells with the learned potential PET-MAD, 64 runs (164 atoms): 2,351 to 4,803 s each on 4 vCPUs (AMD EPYC, Intel Xeon).", "r²SCAN relaxation, 128 runs (164 atoms): 96 to 655 s each on 16 vCPUs (AMD EPYC, Intel Xeon).", "HSE06 single point, 4 runs (164 atoms): 414 to 902 s each on 16 vCPUs (AMD EPYC, Intel Xeon)."]}